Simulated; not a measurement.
{"formula": "CaBiUO2", "space_group": "I4mm", "property": "band gap", "method": {"name": "HSE06, without phonons or spin–orbit coupling", "program": "dft", "known_error": "In our tests HSE06 left no gap in two magnets that are measured to have one of about 1 eV or more."}, "notes": ["The calculation keeps the crystal's symmetry, so it could miss a gap that needs orbitals or charges to order, or atoms to pair.", "The remaining notes are on the crystal's structure and ground state.", "A partly filled 5f shell has several states in r²SCAN, and a calculation can end in one that is up to 0.1 eV per atom above the lowest, with another gap and another ranking of the magnetic orders. In our tests, r²SCAN's volumes for metals with moments on uranium ran from 4% too small to 7% too large.", "DFT can miss strong correlation in the 5f bands of uranium, so the real states at the Fermi level may be quite different.", "Without a U, r²SCAN can turn an insulating oxide or halide with moments into a metal.", "r²SCAN can give a metal moments that are too large, or that the real one lacks, and can choose the wrong order."], "caution": "The crystal's structure or ground state is in some doubt; see the notes after the results.", "structure": {"cell": {"a": 3.923, "c": 13.442}, "sites": [["Ca", "2a", 0, 0, 0], ["Bi", "2a", 0, 0, 0.3365], ["U", "2a", 0, 0, 0.6697], ["O", "4b", 0, 0.5, 0.0959]], "relaxed_in": "r²SCAN", "starting_structure": "a calculated one from the Alexandria database"}, "values": {"band_gap_eV": 0.0}, "ground_state": {"method": "r²SCAN", "program": "dft", "energy_above_hull_meV_per_atom": 4, "band_gap_eV": 0.0, "band_gap_with_spin_orbit_eV": 0.0, "magnetic_order": "ferromagnetic", "kind_of_order_is_decided_in_this_method": false}, "notes_on_the_results": {"notes": ["Neither spin has a gap at the Fermi level in HSE06.", "The remaining notes are on the crystal's structure and ground state.", "The ground state's moments on uranium are the spins alone, without the orbital moments that spin–orbit coupling brings. The real moments on uranium, and their order, may be quite different, and in many such metals they vanish.", "The magnetic order is undecided, since the lowest states are too close to rank with confidence.", "A distortion to a lower symmetry strains the crystal by up to 0.2% and shifts atoms by up to 0.03 Å, which is averaged out in the structure that is given.", "Spin–orbit coupling takes the ground state's density of states at the Fermi level from 0.22 to 0.32 per eV per atom."]}, "run_times": {"this_property": ["HSE06 single point with band energies, 3 runs (10 atoms, 80 k-points, bands at 10 k-points, spin-polarised): 25 min to 2.6 h each on 16 vCPUs, summing to 4.0 h.", "PBEsol+U single point, 3 runs (10 atoms, 12 k-points, spin-polarised): 32 s to 3.3 min each on 4 vCPUs (Intel Xeon), summing to 4.5 min.", "PBEsol+U search for the lowest filling of the orbitals (10 atoms, 12 k-points, spin-polarised, light settings): 4.6 min on 4 vCPUs (Intel Xeon).", "HSE06 single point with band energies, with its SCF unconverged, 2 runs (10 atoms, 80 k-points, bands at 10 k-points, spin-polarised): 54 s to 1.7 min each on 16 vCPUs (AMD EPYC).", "Together these used 65 vCPU-hours."]}}